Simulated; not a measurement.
{"film": "amorphous InGaZnO₄", "defect": "an oxygen vacancy", "method": "Plane-wave PAW DFT in VASP 6.6.1, with the potentials In_d, Ga_d_GW, Zn, O and H, at 450 eV, in a periodic amorphous cell of about 72 metal atoms, made self-consistent at the one k-point (¼, ¼, ¼). Each run begins with a rough one in PBEsol, which in a charged cell gives a BRMIX warning, as it starts from neutral atoms. Every run is a single point at a structure that r²SCAN relaxed in our DFT code, in a cell that a learned potential had quenched. A defect's structure is a minimum from a search about one site. It needn't be the lowest there, nor its charge the stable one. The cell has one defect for about 100 O, and a uniform background cancels any charge. Its O are matched to the perfect film's by the least movement, which also names any vacant site, and a distance from the defect is from the nearest of that site and its H. r²SCAN and LAK are meta-GGAs, and HSE06 is a screened hybrid. A quadrupole coupling, as NMR sees it, is C_Q = eQV_zz/h, where V_zz is the largest principal value in size of the electric field gradient at the nucleus, with the atoms at rest and no spin. η is that tensor's asymmetry, from 0 to 1, and near 1 the sign of C_Q means little. Q is 2.85783 for ²H, −25.58 for ¹⁷O, 772 for ¹¹⁵In, 107 for ⁷¹Ga and 122 for ⁶⁷Zn, in mb (Pyykkö, Mol. Phys. 116, 1328, 2018), the last good to 8%. The cores are frozen, so their polarisation is left out. The atoms described are any H, any hydroxyl's O, the nearest metal to any H on metal and, where electrons are trapped, the nearby metal or pair of metals whose spheres gain most s electrons in r²SCAN. Beside an H, those must also match the metals that hold the electrons in our DFT code. If that leaves no O or no metal, the most changed one is added, which is that within 4 Å whose 1s level the defect moves most, up or down. In, Ga and Zn count as bonded to O within 2.65, 2.35 and 2.5 Å, and to H within 2.45, 2.2 and 2.25, and H to O within 1.3.", "film's_making": "The film is modelled by 8 cubic, periodic and stoichiometric cells of 168 atoms, with no surface and no hydrogen of their own. A learned potential cooled each from a melt, at 10 K/ps from 1,900 to 700 K, at no pressure. r²SCAN relaxed the cells to zero pressure, though a cube keeps a shear stress of about 1 GPa, and aged them: it put a vacancy (neutral, and +2) or a proton at each O, or a hydride beside each metal atom, relaxed, undid that and relaxed again, and kept any form that was over 0.04 eV lower with no O–O or metal–metal bond. A wider search can still find lower ones. A sputtered or ALD film isn't made so, and its structure may differ.", "known_errors": "Against PySCF's r²SCAN with all electrons in 11 small molecules, the gradients at In, Ga and Zn were on average 10 to 12% too small with the usual potentials, and 2 to 4% with semicore ones, which free the next s and p shells. With either they were about 4% too small at O, and 3% too large at H. In four cells of amorphous InGaZnO₄, semicore potentials raised In's by 10%, Ga's by 9% and Zn's by 4%. No value here is corrected for that. In five defects' cells with the usual potentials, a cutoff of 600 eV or four k-points moved an element's in r²SCAN by under 1% on average. No larger cell was tried, and no second code has repeated a film.", "lab_check": "Against seven measured couplings of Zn, Ga and O in crystalline oxides and hydroxides, r²SCAN's median miss was 20%, which misses our bar of 15%, LAK's 20% and HSE06's 18%. r²SCAN's were 20 to 26% too small at three Ga, 43% at the one Zn, and up to 17% too large at three O. With semicore potentials, which we tried afterwards, its median miss was 18%. We found none at In or H, or in a film.", "series": "Quadrupole couplings: oxygen vacancies in amorphous InGaZnO₄", "cell": {"name": "cell 3, site 145", "atoms_with_no_defect": "In24 Ga24 Zn24 O96", "side_Å": 12.92, "film's_density_g/cm³": 5.84}, "charge": "0", "metals_about_the_vacant_site_in_the_perfect_film": "Ga2Zn", "atoms_within_4_Å_of_the_defect_or_described_below,_by_their_numbers_in_this_cell,_xyz_in_Å": "the vacant site: 0.00 0.00 0.00; Ga 44: -1.06 -1.95 0.61; O 134: -1.68 1.35 1.48; Zn 68: -0.67 2.55 0.39; O 83: 0.58 0.01 2.82; O 158: 0.66 -2.54 1.28; O 78: -2.71 -1.30 -0.25; Ga 32: 1.84 1.19 2.26; Ga 35: -1.33 0.16 2.95; O 163: -2.19 1.87 -1.52; O 108: -1.86 -1.51 2.21; O 106: 1.94 -2.29 -1.35; O 90: 2.58 0.47 -2.02; O 122: 1.05 2.73 1.64; O 144: 3.17 0.79 1.02; O 104: -0.89 -3.23 -0.72; O 132: -1.56 -1.40 -2.73; Zn 64: 0.26 -2.47 -2.44; Zn 66: -0.53 2.18 -2.74; O 80: 0.15 3.37 -1.21; In 11: -3.09 0.03 -1.97; Ga 45: 1.37 0.73 -3.47; Ga 29: 2.09 -3.17 0.22", "about_this_form": ["The film doesn't go back once this defect is undone, so its changes include a lasting rearrangement."], "nuclei": [{"nucleus": "¹⁷O of atom 163", "is": "the most changed O within 4 Å", "neighbours_(and_how_many_O_each_metal_has)": "Ga at 1.87 Å (4 O), Zn at 2.09 Å (3 O), In at 2.09 Å (6 O)", "from_the_defect_Å": 3.26, "in_the_perfect_film": "Ga at 1.93 Å (4 O), Zn at 1.98 Å (5 O), Zn at 2.14 Å (4 O), In at 2.15 Å (6 O)", "moved_from_there_Å": 0.17, "in_the_perfect_film_in_r²SCAN": {"C_Q_MHz": 2.67, "η": 0.56}, "C_Q_MHz": {"r²SCAN": 3.69, "LAK": 3.53, "HSE06": 3.85}, "η": {"r²SCAN": 0.62, "LAK": 0.67, "HSE06": 0.61}}, {"nucleus": "⁷¹Ga of atom 45", "is": "a metal with a share of the trapped electrons", "neighbours": "O at 1.90, 1.93 and 1.94 Å; nearest metal Zn at 2.49 Å", "from_the_defect_Å": 3.8, "in_the_perfect_film": "O at 1.82, 1.84, 1.87 and 1.88 Å; nearest metal In at 2.98 Å", "moved_from_there_Å": 0.39, "s_electrons_gained_in_r²SCAN": 0.1, "in_the_perfect_film_in_r²SCAN": {"C_Q_MHz": 10.0, "η": 0.98}, "C_Q_MHz": {"r²SCAN": -24.3, "LAK": -25.4, "HSE06": -25.8}, "η": {"r²SCAN": 0.23, "LAK": 0.22, "HSE06": 0.21}}, {"nucleus": "⁶⁷Zn of atom 66", "is": "a metal with a share of the trapped electrons", "neighbours": "O at 2.05, 2.07 and 2.09 Å; nearest metal Ga at 2.49 Å", "from_the_defect_Å": 3.54, "in_the_perfect_film": "O at 1.87, 1.93, 2.04 and 2.14 Å; nearest metal Zn at 2.68 Å", "moved_from_there_Å": 0.9, "s_electrons_gained_in_r²SCAN": 0.07, "in_the_perfect_film_in_r²SCAN": {"C_Q_MHz": -26.0, "η": 0.83}, "C_Q_MHz": {"r²SCAN": -20.4, "LAK": -21.3, "HSE06": -22.1}, "η": {"r²SCAN": 0.97, "LAK": 0.95, "HSE06": 0.91}}], "other_atoms_within_4_Å": {"columns": "the atom (and its neighbours), its distance from the defect in Å, C_Q in MHz in the perfect film in r²SCAN, the same here in r²SCAN, LAK and HSE06, and η here in r²SCAN", "rows": ["Ga 44 (4 O, was 5 O) 2.30 16.5 52.9 52.9 54.6 0.42", "O 134 (Ga2Zn, was InGa2Zn) 2.62 3.11 5.24 4.89 5.45 0.23", "Zn 68 (4 O, was 5 O) 2.67 -14.5 -26.2 -26.6 -27.4 0.55", "O 83 (Ga2Zn) 2.88 5.26 5.45 5.08 5.59 0.55", "O 158 (Ga3) 2.92 4.71 5.28 5.05 5.43 0.38", "O 78 (In3Ga) 3.01 -2.30 2.45 2.34 2.49 0.54", "Ga 32 (4 O) 3.15 -14.8 -12.3 -12.4 -12.8 0.93", "Ga 35 (5 O) 3.24 -7.1 10.8 11.0 11.4 0.99", "O 108 (InGa2) 3.26 4.10 4.01 3.80 4.16 0.72", "O 106 (Ga2Zn) 3.29 6.21 5.86 5.43 6.06 0.35", "O 90 (InGa2) 3.31 4.59 5.13 4.68 5.33 0.17", "O 122 (InGaZn2) 3.36 -1.55 -1.95 -1.79 -2.12 0.65", "O 144 (In2GaZn) 3.42 -3.37 -3.34 -3.10 -3.49 0.82", "O 104 (InGaZn2) 3.43 2.57 2.97 2.87 2.95 0.29", "O 132 (In2Zn2) 3.44 2.49 2.34 2.06 2.58 0.47", "Zn 64 (5 O) 3.48 10.5 10.9 11.2 11.1 0.55", "O 80 (Zn4, was GaZn2) 3.58 5.53 3.99 3.67 4.14 0.63", "In 11 (6 O) 3.66 -178 170 170 180 0.32", "Ga 29 (4 O) 3.81 10.7 11.3 11.3 11.8 0.70"]}, "run_times": ["r²SCAN ground state, with core levels and field gradients, in VASP, 2 runs (167 to 168 atoms): 440 to 535 s each on 16 vCPUs (AMD EPYC, Intel Xeon).", "LAK ground state, with core levels and field gradients, in VASP (167 atoms): 968 s on 16 vCPUs (AMD EPYC).", "HSE06 ground state, with core levels and field gradients, in VASP (167 atoms): 2,649 s on 16 vCPUs (Intel Xeon)."]}